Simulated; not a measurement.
{"formula": "Tl3Sr2UTe6", "space_group": "C2/m", "property": "effective masses", "method": {"name": "r²SCAN+rVV10 without spin–orbit coupling or phonons, as the bare bands' conductivity masses, averaged over each edge's carriers at 300 K", "program": "The DFT code and BoltzTraP2 26.3.1"}, "notes": ["A carrier's mass is the harmonic mean over directions.", "The distance to the next band is the least at one k-point, among the states within 0.1 eV of the edge.", "The moments are held in their order, which a real crystal may have lost at 300 K. Another order, even of nearly the same energy, can halve or double a heavy mass.", "In reality an actinide's 5f bands are much changed by spin–orbit coupling and by correlation, which are left out, so the figures for any edge that is made of them are only a rough guide.", "The remaining notes are on the crystal's structure and ground state.", "A partly filled 5f shell has several states in r²SCAN, and a calculation can end in one that is up to 0.1 eV per atom above the lowest, with another gap and another ranking of the magnetic orders.", "The ground state's moments on uranium are the spins alone, without the orbital moments that spin–orbit coupling brings. The real moments on uranium, and their order, may be quite different, or they may vanish.", "With moments on an open 5f shell, the gap in r²SCAN+rVV10 was typically one to two thirds of HSE06's in our tests, both without spin–orbit coupling, which may narrow them.", "r²SCAN+rVV10 can choose the wrong magnetic order, or give one to a crystal that really has none."], "caution": "Some of these results are doubtful; see the notes after them.", "structure": {"cell": {"a": 8.012, "b": 13.77, "c": 8.375, "beta": 108.32}, "sites": [["Tl", "2a", 0, 0, 0], ["Tl", "4g", 0, 0.3282, 0], ["Sr", "4h", 0, 0.165, 0.5], ["U", "2d", 0, 0.5, 0.5], ["Te", "4i", 0.2736, 0, 0.7314], ["Te", "8j", 0.2263, 0.3474, 0.7216]], "relaxed_in": "r²SCAN+rVV10", "starting_structure": "a calculated one from the Alexandria database"}, "values": {"electron_mass_mₑ": 4.6, "electron_masses_by_direction_mₑ": {"at 4° from a": 2.9, "along b": 3.8, "at 4° from the normal to the ab plane": 23}, "electron_density_of_states_mass_mₑ": 6.7, "effective_density_of_conduction_states_at_300_K_per_cm3": 4.3e+20, "distance_to_the_next_conduction_band_of_its_spin_eV": 0.03, "hole_mass_mₑ": 1.8, "hole_masses_by_direction_mₑ": {"at 2° from a": 1.2, "along b": 1.4, "at 2° from the normal to the ab plane": 5.4}, "hole_density_of_states_mass_mₑ": 1.8, "effective_density_of_valence_states_at_300_K_per_cm3": 5.9e+19, "distance_to_the_next_valence_band_of_its_spin_eV": 0.23}, "ground_state": {"method": "r²SCAN+rVV10", "program": "dft", "energy_above_hull_meV_per_atom": 18, "magnetic_order": "antiferromagnetic"}, "notes_on_the_results": {"notes": ["The magnetic cell is twice as large as the crystal's primitive cell. That folds the bands, so the next band can be the same one, brought from another wavevector.", "The remaining notes are on the crystal's structure and ground state.", "The ground state's band edges weren't searched for again with spin–orbit coupling, so its gap with that may be too wide."], "on_the_method": {"known_error": "We have no test on magnets or on bands as narrow as its electrons', whose masses depend strongly on the functional, and whose real carriers often hop as small polarons."}}, "run_times": {"this_property": ["r²SCAN+rVV10 single point with band energies, 6 runs (24 atoms, 50 k-points, spin-polarised): from 96 s (bands at 22 k-points) to 9.8 min (bands at 163 k-points) on 16 vCPUs, summing to 32 min.", "BoltzTraP2, band interpolation and Boltzmann transport (24 atoms, 14 bands, 420 irreducible k-points): 10 s on 4 vCPUs (Intel Xeon).", "Together these used 8.6 vCPU-hours."]}}